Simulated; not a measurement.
{"formula": "CrCo4Al5", "space_group": "P4/mmm", "property": "magnetocrystalline anisotropy and orbital moments", "method": {"name": "r²SCAN with spin–orbit coupling, in the projected form, by second variation, summed by tetrahedra", "program": "dft", "known_error": "On 20 ferromagnetic metals in our tests, given their measured structures and orders, it had the measured easy direction for 16 and the anisotropy constant within a factor of two for 10, but another order can reverse its sign. r²SCAN has no unique form for spins that can tilt. On 60 random magnets with small cells, in the DFT code but with smearing, older PAW data and coarser k-meshes, the spin–orbit part in its multicollinear form, which we trust less, differed from the projected form's by a median of 21%, and had the other sign for 6. In the projected form, second variation came within 10% of self-consistent runs for 56 of the 58 of those that had both."}, "notes": ["The anisotropy is for 0 K, and includes the dipolar energy. We haven't tested the orbital moments against measurements.", "The remaining notes are on the crystal's structure and ground state.", "r²SCAN puts the magnetic metals Cr, Fe and Co too low in energy beside many of their compounds, so one that has been made can seem unstable, most of all where that element is among its competing phases.", "r²SCAN can give a metal moments that are too large, or that the real one lacks, and can choose the wrong order."], "values": {"anisotropy_constant_MJ_per_m3": 0.0061, "anisotropy_energy_meV_per_magnetic_atom": 0.0009, "easy_axis": "c", "direction_is_clear_of_the_k_point_error": false, "orbital_moments_μB": {"spins along c": {"Cr": -0.007, "Co1": 0.023, "Co2": 0.022}, "spins along a": {"Cr": -0.011, "Co1": 0.031, "Co2": 0.03}}}, "structure": {"cell": {"a": 2.802, "c": 15.37}, "sites": [["Cr", "1a", 0, 0, 0], ["Co", "2g", 0, 0, 0.2161], ["Co", "2g", 0, 0, 0.4058], ["Al", "1d", 0.5, 0.5, 0.5], ["Al", "2h", 0.5, 0.5, 0.1225], ["Al", "2h", 0.5, 0.5, 0.3114]], "relaxed_in": "r²SCAN", "starting_structure": "a calculated one from the Alexandria database"}, "ground_state": {"method": "r²SCAN", "program": "dft", "energy_above_hull_meV_per_atom": 23, "magnetic_order": "antiferromagnetic"}, "notes_on_the_results": {"notes": ["In the calculated order, spins are opposed in all of the Co1–Co1 pairs at 2.80 Å and in all of the Co2–Co2 pairs at 2.80 Å. An element's sites are numbered as they come in the structure. The real crystal's pattern can be another.", "Spin–orbit coupling is added to the collinear state by second variation. In r²SCAN the spin moments within atomic spheres are Cr ±3.23, Co1 ±0.70, Co2 ±0.70 μB. The magnetic atoms are taken to be those of Cr, Co1 and Co2.", "The easy axis comes out as c. Spins at right angles to it, along a, cost 0.0009 meV per magnetic atom more, so K = 0.0061 MJ/m³, to within about 0.0051 from the k-points and how they are summed. K is too near its error, so which direction is easier isn't settled.", "In meV per magnetic atom, the energy along a less that along c is made of −0.0129 from spin–orbit coupling in second variation with smearing, −0.0015 from removing the smearing and +0.0154 from the dipolar fields between the atoms (without a sample's shape). Half the change in each element's spin–orbit energy is Cr −0.0243, Co +0.0099, Al +0.0012. That splits what two elements cause together equally between them, and would add up to the first part if second order were exact.", "Orbital moments are means over a site's atoms, projected on orthogonalised (Löwdin) atomic orbitals, in second variation, and positive where parallel to the atom's spin.", "The dipolar part is summed over the spin density of the run without spin–orbit coupling. It leaves out each atom's field on itself, taking an atom to be all the points that lie nearest to it. With touching spheres as the atoms, it would be +0.0146 meV per magnetic atom, in place of +0.0154.", "In its projected form, r²SCAN sees the spin density only along the direction that is being tested, so a tilt of the spins away from that direction has no exchange field.", "The finest k-mesh has 1,600 points. The directions' energies are summed on it by tetrahedra, which have no smearing but converge more slowly with the k-mesh. The density, the spin and orbital moments and the elements' shares have a Gaussian smearing of 0.1 eV. The PAW data and the cutoff, of 561 eV, are the defaults of the DFT code."]}, "run_times": {"this_property": ["r²SCAN single point (20 atoms, 200 k-points, spin-polarised): 36 s on 4 vCPUs (Intel Xeon).", "NumPy and SciPy, dipolar sum over the spin density: 18 s on 4 vCPUs (Intel Xeon).", "r²SCAN single point with force-theorem magnetic anisotropy, continued from the converged state (20 atoms, 200 k-points, 1,600-point k-mesh for the non-self-consistent bands, spin-polarised): 7.5 min on 4 vCPUs (Intel Xeon).", "Together these used 34 vCPU-minutes."]}}